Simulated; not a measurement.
{"formula": "Sr2CrSnO6", "space_group": "C2/m", "property": "relaxed structure and formation energy", "method": {"name": "r²SCAN+U (U = 1 eV on Cr)", "program": "dft", "known_error": "On oxides and halides with a U in our tests, it missed measured formation enthalpies by 0.03 eV per atom and volumes by 1% on average. Its competing phases and elements may have used any of our builds. Put on one zero, their energies agreed within 0.13 meV per atom in nine of ten, but about one magnetic run in fifty ended in another state."}, "notes": ["A learned potential took the relaxation's first steps, and DFT finished it. No distortion of lower symmetry was looked for, except any that an order of spins or orbitals brings, so the crystal may be unstable against one.", "The values with spin–orbit coupling rest on a further run, with no atom moved and the spins started along c. All the others leave it out.", "The hull is built from a list of measured and predicted phases of these elements, in the same method. Most of those were relaxed by a learned potential and then loosely by DFT, which in a few left the potential's cell as it was.", "The energies of the metals with a U, and of O₂, F₂ and Cl₂, each have a shift that is fitted to measured formation enthalpies.", "A label such as O1 counts that element's sites, in the structure's order.", "The formation energy is relative to fcc Sr (ferromagnetic in r²SCAN, unlike the real metal; the moments lower that metal by about 8 meV per Sr atom), Cr's fitted energy, grey Sn and O₂'s fitted energy.", "r²SCAN+U can choose the wrong magnetic order, or give one to a crystal that really has none.", "With a U, an order of the d orbitals can distort a crystal far more than it really does."], "caution": "Some of these results are doubtful; see the notes after them.", "structure": {"cell": {"a": 9.666, "b": 5.528, "c": 5.58, "beta": 124.83}, "sites": [["Sr", "4i", 0.2509, 0, 0.7535], ["Cr", "2a", 0, 0, 0], ["Sn", "2d", 0, 0.5, 0.5], ["O", "4i", 0.2466, 0, 0.298], ["O", "8j", 0.0268, 0.241, 0.7879]], "relaxed_in": "r²SCAN+U (U = 1 eV on Cr)", "before_relaxation": {"source": "a calculated one from the Alexandria database", "space_group": "Fm-3m", "cell": {"a": 8.011}, "sites": [["Sr", "8c", 0.25, 0.25, 0.25], ["Cr", "4a", 0, 0, 0], ["Sn", "4b", 0.5, 0.5, 0.5], ["O", "24e", 0.2439, 0, 0]]}}, "values": {"formation_energy_eV_per_atom": -2.567, "energy_above_hull_meV_per_atom": 51, "band_gap_eV": 0.38, "gap_is_direct": true, "least_direct_gap_eV": 0.38, "density_g_per_cm3": 6.0, "volume_Å3_per_atom": 12.24, "magnetic_order": "ferromagnetic", "kind_of_order_is_decided_in_this_method": true, "net_moment_μB_per_formula_unit": 2.0, "formation_energy_with_spin_orbit_eV_per_atom": -2.564, "band_gap_with_spin_orbit_eV": 0.38, "dimensions_of_bonding": 3, "is_polar": false, "nearest_neighbours_Å": {"Cr–O": 1.9, "Sn–O": 2.03, "Sr–O": 2.52}, "neighbours": {"Sr": "12 O at 2.52 to 3.06 Å [SrO₁₂ cuboctahedron]", "Cr": "6 O (4 at 1.90 and 2 at 1.98 Å) [CrO₆ octahedron]", "Sn": "6 O (2 at 2.03 and 4 at 2.05 Å) [SnO₆ octahedron]", "O1": "1 Cr at 1.98 Å, 1 Sn at 2.03 Å (Cr–O–Sn 164°) and 4 Sr (1 at 2.52, 2 at 2.78 and 1 at 3.06 Å)", "O2": "1 Cr at 1.90 Å, 1 Sn at 2.05 Å (Cr–O–Sn 168°) and 4 Sr at 2.63 to 2.97 Å"}, "shortest_distances_of_other_pairs_Å": {"Sr–Cr": 3.4, "Sr–Sn": 3.41, "Sr–Sr": 3.91, "Cr–Sn": 3.93}, "lowest_mixture_of_other_formulas": [{"formula": "SrSnO3", "space_group": "Pnma", "share_of_atoms": 0.5, "formation_energy_eV_per_atom": -2.571, "structure_is_from": "the Materials Project"}, {"formula": "Sr3Cr2O8", "space_group": "C2", "share_of_atoms": 0.325, "formation_energy_eV_per_atom": -2.668, "structure_is_from": "the Materials Project"}, {"formula": "SrCr2O4", "space_group": "Pmmn", "share_of_atoms": 0.175, "formation_energy_eV_per_atom": -2.66, "structure_is_from": "the Materials Project"}], "energy_above_that_mixture_meV_per_atom": 51}, "notes_on_the_results": {"notes": ["The crystal's relaxation began in space group Fm-3m with 10 atoms in the primitive cell, and didn't keep that symmetry.", "Through its 12 O, Sr shares faces with 6 Sr, 4 Cr and 4 Sn, and corners with 12 Sr. Through its 6 O, Cr shares faces with 8 Sr, and corners with 6 Sn. Through its 6 O, Sn shares faces with 8 Sr, and corners with 6 Cr.", "Another structure of this formula, one from the Materials Project in space group Fm-3m, lies 9 meV per atom above the crystal.", "Occupations of the d shells' natural orbitals, out of 1 for each spin, with U = 1 eV on Cr: Cr, majority 0.98 × 2, 0.42, 0.35, 0.34 and minority 0.33, 0.30, 0.21, 0.16 × 2.", "The electrons with a U may settle in several states, and this is the lowest that a search found in this cell. The orbitals with a U have less symmetry than the starting structure, and the atoms were free to follow.", "The band gap is direct, at the zone-boundary point k = (1, 0, 0). Both edges of the gap belong to the majority spin. Here k is in the reciprocal axes of the conventional cell.", "In our tests on oxides of tetravalent or pentavalent Cr, so narrow a gap in r²SCAN with a U was typically a quarter of HSE06's. So it may be several times too narrow, though the only one that we could set against measurement was too wide."]}, "run_times": {"relaxation_and_ground_state": ["The learned potential PET-OMat, first guess at the structure, which DFT may not use (10 atoms): 11 s on 4 vCPUs (Intel Xeon).", "r²SCAN+U single point, 24 runs: from 7 s (10 atoms, 4×4×4 k-mesh, spin-polarised) to 20 s (10 atoms, 400 k-points, spin-polarised) on 4 vCPUs (AMD EPYC), summing to 5.2 min.", "r²SCAN+U single point, 22 runs (spin-polarised): from 8 s (20 atoms, 72 k-points, light settings) to 4.0 min (40 atoms, 96 k-points) on 16 vCPUs (AMD EPYC), summing to 11 min.", "r²SCAN+U search for the lowest filling of the orbitals, 3 runs (spin-polarised, light settings): from 19 s (20 atoms, 15 k-points) to 69 s (10 atoms, 3×3×3 k-mesh) on 4 vCPUs (AMD EPYC), summing to 2.4 min.", "r²SCAN+U relaxation (10 atoms, 6×6×6 k-mesh, spin-polarised, 5 steps): 25 s on 4 vCPUs (AMD EPYC).", "r²SCAN+U relaxation, 6 runs (spin-polarised): from 8 s (10 atoms, 7×7×7 k-mesh, 2 steps) to 1.8 min (20 atoms, 90 k-points, 19 steps) on 16 vCPUs (AMD EPYC), summing to 3.8 min.", "r²SCAN+U single point with band energies, 2 runs (10 atoms, 300 k-points, spin-polarised): 10 s (bands at 5 k-points) and 27 s (bands at 282 k-points) on 16 vCPUs (AMD EPYC).", "r²SCAN+U single point with band energies (10 atoms, 120 k-points, bands at 14 k-points, spin-polarised): 16 s on 4 vCPUs (AMD EPYC).", "r²SCAN+U+SOC single point with band energies (10 atoms, 120 k-points, bands at 14 k-points): 40 s on 16 vCPUs (AMD EPYC).", "Together these used 4.9 vCPU-hours."]}}